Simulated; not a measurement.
{"formula": "Ba3PtGa3", "space_group": "C2/m", "property": "magnetic ground state among collinear orders", "method": {"name": "r²SCAN", "program": "dft", "known_error": "On metals with no moment on V to Ni or in an f shell in our tests, it told rightly whether a magnet has a net moment or is an antiferromagnet in 4 of 7, gave moments to 7 of 18 that have no magnetic order, and made weak magnets' moments several times too large. Its competing phases and elements may have used any of our builds. Put on one zero, their energies agreed within 0.13 meV per atom in nine of ten, but about one magnetic run in fifty ended in another state."}, "notes": ["The moments are spins alone, and a site's is that within a sphere whose radius is about 0.4 of its atom's shortest bond.", "A label such as Ga2 counts that element's sites, in the structure's order.", "The values leave out spin–orbit coupling."], "caution": "Some of these results are doubtful; see the notes after them.", "structure": {"cell": {"a": 12.782, "b": 4.566, "c": 15.867, "beta": 110.44}, "sites": [["Ba", "4i", 0.0163, 0, 0.3897], ["Ba", "4i", 0.1048, 0, 0.9216], ["Ba", "4i", 0.2491, 0, 0.2381], ["Pt", "4i", 0.2709, 0, 0.6097], ["Ga", "4i", 0.3051, 0, 0.4602], ["Ga", "4i", 0.4015, 0, 0.9185], ["Ga", "4i", 0.4442, 0, 0.7585]], "relaxed_in": "r²SCAN", "starting_structure": "a calculated one from the Alexandria database"}, "values": {"magnetic_order": "antiferromagnetic", "kind_of_order_is_decided_in_this_method": true, "net_moment_μB_per_formula_unit": 0.0, "site_moments_μB": {"Ga2": [0.12, -0.12], "Ga3": [0.09, -0.09]}, "list_of_orders": [{"order": "the ground state's order", "energy_meV_per_magnetic_atom": -13.8}, {"order": "parallel spins", "energy_meV_per_magnetic_atom": 0}, {"order": "no moments", "energy_meV_per_magnetic_atom": 7.0}]}, "ground_state": {"method": "r²SCAN", "program": "dft", "energy_above_hull_meV_per_atom": 77}, "notes_on_the_results": {"notes": ["By their coarse meshes of k-points, the list's energies can be several meV off.", "Spins are opposed in all of the Ga2–Ga3 pairs at 2.78 Å and in none of the Ga2–Ga2 pairs at 2.91 Å. Only some starts reach its moments, and DFT often gives such a metal moments that the real one lacks, so this one's may not be real.", "This is the lowest state found from seven collinear starts. The list's distances and energies, per magnetic atom, are from rougher runs with fewer k-points, on the structure relaxed from parallel spins. With the two compared states relaxed and with the full k-points, this state lies 17.7 meV per magnetic atom below parallel spins. Most of the moment lies outside the spheres of the atoms that count as magnetic, so these energies aren't couplings between those atoms' spins. The atoms that count as magnetic here are 2/3 of the Ga."]}}